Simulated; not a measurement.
{"formula": "Cu4Sn7S16", "space_group": "R3m", "property": "Bader charges", "method": {"name": "r²SCAN, with Bader's analysis of the density", "program": "our DFT code", "known_error": "In our tests on over 100 crystals, our DFT code's and VASP's mean charges of an element differed by 0.01 e in the median, and by about 0.3 e at most, in perchlorates, where our DFT code's match a calculation with all the electrons."}, "notes": ["Sites are numbered by element in the order of the structure's list, and are given only where an element's atoms differ by 0.05 e or more.", "A Bader charge is not an oxidation state: in a salt it's usually smaller, and in an alloy it also counts how the atoms share the space.", "Our own script averages the atoms' charges, and gives any maximum of the density on a bond between two like atoms of a non-metal or metalloid to those atoms.", "The values leave out spin–orbit coupling.", "The remaining notes are on the crystal's structure and ground state.", "r²SCAN puts Cu's and Ag's filled d levels too high, so such a compound's gap is typically 0.6 to 1.1 eV too narrow, and can close."], "caution": "The crystal's structure or ground state is in some doubt; see the notes after the results.", "structure": {"cell": {"a": 7.382, "c": 36.37}, "sites": [["Cu", "3a", 0, 0, 0], ["Cu", "3a", 0, 0, 0.1076], ["Cu", "3a", 0, 0, 0.295], ["Cu", "3a", 0, 0, 0.5875], ["Sn", "3a", 0, 0, 0.7981], ["Sn", "9b", 0.1634, 0.8366, 0.3776], ["Sn", "9b", 0.1659, 0.8341, 0.8799], ["S", "3a", 0, 0, 0.1713], ["S", "3a", 0, 0, 0.4191], ["S", "3a", 0, 0, 0.6725], ["S", "3a", 0, 0, 0.9207], ["S", "9b", 0.159, 0.841, 0.2533], ["S", "9b", 0.1616, 0.8384, 0.7538], ["S", "9b", 0.171, 0.829, 0.5049], ["S", "9b", 0.1736, 0.8264, 0.0038]], "relaxed_in": "r²SCAN", "starting_structure": "a calculated one from the Materials Project"}, "values": {"mean_charges_e": {"Cu": 0.6, "Sn": 1.66, "S": -0.88}, "charges_of_unlike_sites_e": {"Cu1": 0.57, "Cu2": 0.61, "Cu3": 0.65, "Cu4": 0.57, "S1": -0.92, "S2": -0.85, "S3": -0.87, "S4": -0.89, "S5": -0.86, "S6": -0.9, "S7": -0.85, "S8": -0.87}, "mean_basin_volumes_Å3": {"Cu": 14.3, "Sn": 14.7, "S": 25.7}}, "ground_state": {"method": "r²SCAN", "program": "our DFT code", "energy_above_hull_meV_per_atom": 13, "magnetic_order": "none"}, "notes_on_the_results": {"notes": ["The remaining notes are on the crystal's structure and ground state.", "The ground state's band edges weren't searched for again with spin–orbit coupling, so its gap with that may be too wide."]}, "run_times": {"this_property": ["Our DFT code, r²SCAN single point with Bader charges (27 atoms, 196 k-points): 47 s on 16 vCPUs (AMD EPYC)."]}}